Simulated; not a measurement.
{"title": "NH₂(g) + H* → NH₃(g), at a surface N adatom on H-covered InN(0001)-2×2 with N adatoms", "sort": "abstraction by a radical", "process": "epitaxy on InN from the vapour, or its doping, pretreatment or contamination", "equation": "NH₂(g) + H* → NH₃(g)", "surface": "H-covered InN(0001)-2×2 with N adatoms: the face that ends in In, with one adatom over a hollow and one rest atom in each 2×2 unit. Each dangling bond bears H. The site is a surface N atom. In the equation, * marks a group on the surface.", "molecules": ["the amino radical"], "series": [{"series": "abstraction by a radical, as the crystal changes (reaction: NH₂(g) + H* → NH₃(g); face: (0001)-2×2 with N adatoms; cover of the other sites: H; at a surface N adatom)", "what_changes": "the crystal", "here": "InN"}, {"series": "abstraction by a radical, as the reaction changes (crystal: InN; face: (0001)-2×2 with N adatoms; cover of the other sites: H; at a surface N adatom)", "what_changes": "the reaction", "here": "NH₂(g) + H* → NH₃(g)"}, {"series": "abstraction by a radical, as the face changes (reaction: NH₂(g) + H* → NH₃(g); crystal: InN; cover of the other sites: H)", "what_changes": "the face", "here": "(0001)-2×2 with N adatoms, at a surface N adatom"}], "method": {"slab": "The slab has 8 atomic layers, and was built at the bulk's r²SCAN+rVV10 lattice constants. Its lowest two layers are held, as is the underside's ending of H on three dangling bonds in four and BF₃ on the fourth. The top's reconstruction and cover were chosen, and weren't tested against others. For this record DFT relaxed all but the 45 held atoms of the slab's 126 (In₄₈B₃N₅₁H₁₅F₉), in a periodic cell of 12.25 by 12.25 Å at 120° (1.30 nm²) that is 30 Å high.", "dft": "Plane-wave PAW DFT in our DFT code, with a cutoff of 570 eV (around which the plane waves fade out), a 2×2 mesh of k-points shifted from Γ by 0.5 and 0.5 of a step, Gaussian smearing of 0.02 eV and a dipole correction. Each gas is one molecule in a box, at the same cutoff. Structures were converged on r²SCAN+rVV10's own forces, to 0.03 eV/Å unless a doubt says otherwise, by our optimiser, in which a learned potential only chooses the next point. Each energy is then a single point with a search for lower electronic states, magnetic ones included. The values in HSE06-D3(BJ), rev-vdW-DF2 and RPBE are such single points on r²SCAN+rVV10's structures, and not those methods' own minima or saddles. RPBE has no dispersion term, so can put a state that dispersion binds, as it does a large adsorbed molecule, far too high.", "search": "Paths were searched with the potential PET-MAD (PET-MAD-S 1.6, learned from r²SCAN without spin), with D3(BJ) added. From 1 choice of reacting atoms it relaxed 121 poses with the bonds half made, tried to climb from 15 of them to saddles, and drove the bonds from 10 other starts, and found 19 paths, repeats included. 2 of the lowest paths were then tried in DFT. The record gives one that runs downhill from the gas if there is one, and otherwise the lowest, preferring those without side reactions. Each saddle has a negative curvature in DFT, and was followed down on both sides. A lower path, or another reaction altogether, may exist. Any barrier between the gas and the path's start wasn't searched for in DFT.", "zero_point_terms": "They are harmonic, from the vibrations of 8 atoms at and around the reacting bonds, with all the others held. Each is for r²SCAN+rVV10's own states, and needn't suit a method whose value is between others.", "warnings": "The optimiser's points go through the program's interface for dynamics, which can warn of a trajectory's energy whenever the search jumps to an unrelated structure. A real change of electronic state at a given structure shows against its single point, and is then listed as a doubt."}, "known_errors": ["This sort of step missed our check against measurements. Against 3 measured activation energies for an H atom to take hydrogen from silicon or diamond, with zero-point terms added and the lowest of our mechanisms for each, r²SCAN+rVV10 was off by 0.15 eV on average (131% of their mean size), and too low in each. Most of that error is diamond's, as silicon has almost no barrier.", "In 94 random steps of this kind, a second search with two to four times the tries found a path more than 0.1 eV lower, or one with no barrier, in 6, where barriers averaged 1.0 eV. Six slower ones hadn't ended, and neither search can find a mechanism that wasn't among its routes.", "On our structures, mostly of non-metals, VASP's single points repeated 133 of r²SCAN+rVV10's barriers to 0.008 eV on average (1% of their mean size), and 159 reaction energies to 0.012 eV (1%). A finer k-mesh moved such values by under 0.01 eV on average (under 1%), and by 0.17 eV at most.", "Energies are electronic ones, extrapolated to no smearing, with no zero-point, thermal or entropy terms and no spin–orbit coupling. They hold for this slab and coverage, and the slab's size wasn't varied for this case."], "doubts": ["Some of these results are doubtful; see the notes after them."], "reacting_bonds": {"site_and_mechanism": "the radical bonds to the H atom", "bonds_to_form": ["N127–H125"], "bonds_to_break": ["N119–H125"]}, "outcome": "One saddle was found on the path. The path's largest rise is from the path's start to the products apart.", "values": [{"quantity": "barrier", "definition": "The energy of the saddle less that of the path's start.", "eV": {"r²SCAN+rVV10": 0.52, "HSE06-D3(BJ)": 0.44, "rev-vdW-DF2": 0.47, "RPBE": 0.41}, "agreement": "The slab's 3 methods with dispersion span 0.08 eV, or 15% of r²SCAN+rVV10's value.", "zero_point_term_to_add_eV": {"r²SCAN+rVV10": -0.12}}, {"quantity": "saddle's energy from the gas", "definition": "The energy of the saddle less that of the reactants apart. It's negative where the saddle lies below the gas's level.", "eV": {"r²SCAN+rVV10": -0.89, "HSE06-D3(BJ)": -0.92, "rev-vdW-DF2": -0.84, "RPBE": -0.43}, "agreement": "The slab's 3 methods with dispersion agree on the sign, and span 0.08 eV, or 9% of r²SCAN+rVV10's value. RPBE, without dispersion, has the same sign as r²SCAN+rVV10.", "zero_point_term_to_add_eV": {"r²SCAN+rVV10": 0.07}}, {"quantity": "reverse barrier", "definition": "The energy of the saddle less that of the path's end.", "eV": {"r²SCAN+rVV10": 0.02, "HSE06-D3(BJ)": 0.04, "rev-vdW-DF2": 0.03, "RPBE": 0.04}, "agreement": "The slab's 3 methods with dispersion span 0.02 eV.", "zero_point_term_to_add_eV": {"r²SCAN+rVV10": -0.1}}, {"quantity": "largest rise", "definition": "Each method's own largest rise from one state to a later one, between the reactants and the products, among the states that it calculated. In r²SCAN+rVV10 it's from the path's start to the products apart.", "eV": {"r²SCAN+rVV10": 1.35, "HSE06-D3(BJ)": 1.36, "rev-vdW-DF2": 1.11, "RPBE": 0.63}, "agreement": "The slab's 3 methods with dispersion span 0.25 eV, or 19% of r²SCAN+rVV10's value.", "zero_point_term_to_add_eV": {"r²SCAN+rVV10": -0.08}}, {"quantity": "adsorption energy, with the surface already a radical", "definition": "The energy of the path's start less that of the reactants apart. In that state the surface already has unpaired spins, so the gas isn't merely adsorbed. Only places near the reacting sites were searched.", "eV": {"r²SCAN+rVV10": -1.4, "HSE06-D3(BJ)": -1.35, "rev-vdW-DF2": -1.31, "RPBE": -0.83}, "agreement": "The slab's 3 methods with dispersion agree on the sign, and span 0.09 eV, or 6% of r²SCAN+rVV10's value. RPBE, without dispersion, has the same sign as r²SCAN+rVV10.", "zero_point_term_to_add_eV": {"r²SCAN+rVV10": 0.19}}, {"quantity": "reaction energy", "definition": "The energy of the products apart less that of the reactants apart. It's negative where the step releases energy. The surface after was relaxed from this path's end, and may not be in its lowest form.", "eV": {"r²SCAN+rVV10": -0.05, "HSE06-D3(BJ)": 0.0, "rev-vdW-DF2": -0.2, "RPBE": -0.21}, "agreement": "The slab's 3 methods with dispersion span 0.20 eV. RPBE, without dispersion, has the same sign as r²SCAN+rVV10.", "zero_point_term_to_add_eV": {"r²SCAN+rVV10": 0.11}}, {"quantity": "reaction energy before anything leaves", "definition": "The energy of the path's end less that of the reactants apart.", "eV": {"r²SCAN+rVV10": -0.91, "HSE06-D3(BJ)": -0.95, "rev-vdW-DF2": -0.87, "RPBE": -0.47}, "agreement": "The slab's 3 methods with dispersion agree on the sign, and span 0.08 eV, or 9% of r²SCAN+rVV10's value. RPBE, without dispersion, has the same sign as r²SCAN+rVV10.", "zero_point_term_to_add_eV": {"r²SCAN+rVV10": 0.17}}, {"quantity": "desorption energy of what leaves", "definition": "The energy of the products apart less that of the path's end. It includes the surface's relaxation afterwards, and no barrier to it was searched for.", "eV": {"r²SCAN+rVV10": 0.85, "HSE06-D3(BJ)": 0.96, "rev-vdW-DF2": 0.66, "RPBE": 0.26}, "agreement": "The slab's 3 methods with dispersion agree on the sign, and span 0.30 eV, or 35% of r²SCAN+rVV10's value. RPBE, without dispersion, has the same sign as r²SCAN+rVV10.", "zero_point_term_to_add_eV": {"r²SCAN+rVV10": -0.06}}], "rate_constants": {"about": "log₁₀ of rates in s⁻¹ over one saddle at one site, by harmonic transition-state theory. Each takes its method's energies, and r²SCAN+rVV10's quantum vibrations of the atoms that the zero-point terms cover, with those under 50 cm⁻¹ raised to that. The spread is that of the methods with dispersion. It isn't the whole error, since tunnelling, other paths, anharmonic motion and the other atoms' entropy are left out. None is given where a barrier is too low for the theory, or from a molecule that the method binds by under 3kT. They haven't been checked against measurements, and aren't rates of growth or etching.", "tables": [{"of": "From the path's start over the saddle. The molecule can desorb instead, so this doesn't rank gases by how readily they react. The products lie above this saddle, so the whole step can be far slower.", "rates": [{"celsius": 400, "log10_per_second": {"r²SCAN+rVV10": 10.3, "HSE06-D3(BJ)": 10.9, "rev-vdW-DF2": 10.7, "RPBE": 11.2}, "spread_in_decades": 0.6}, {"celsius": 550, "log10_per_second": {"r²SCAN+rVV10": 10.9, "HSE06-D3(BJ)": 11.4, "rev-vdW-DF2": 11.2, "RPBE": 11.6}, "spread_in_decades": 0.5}, {"celsius": 700, "log10_per_second": {"r²SCAN+rVV10": 11.3, "HSE06-D3(BJ)": 11.7, "rev-vdW-DF2": 11.6, "RPBE": 11.9}, "spread_in_decades": 0.4}]}]}, "notes": ["Where two minima follow each other on the path, the saddle between them wasn't located. They can differ in conformation or in bonding.", "In the potential, 8 of the 19 paths that were found reached the product with no saddle."], "states": {"about": "All of these are r²SCAN+rVV10's, unless a key names another method. An atom's number is its place in the cell, and a bonded neighbour is any atom within about 1.3 times the sum of the covalent radii, which at a saddle can be a mere contact. Energies count from the surface before the step, with any arriving gas far away. An imaginary wavenumber is from DFT's curvature along a direction that the optimiser's model gave, so its size is a lower limit. Stiff vibrations are the harmonic ones above 1300 cm⁻¹, of the atoms around the reacting bonds alone. Atoms' moments are Hirshfeld's. A slab's gap and edges are those of the whole thin slab at its k-points, surface states and underside included, so they aren't the material's own. Those points omit Γ, so they can overstate even the slab's gap, and serve only to compare states. Where a molecule has no bound empty level, its LUMO is a state of its box. The dipole is the whole cell's, and is positive where its positive end is on top.", "in_order": [{"state": "the surface before the step", "is": "a minimum", "lengths_Å": {"N119–H125": 1.02}, "stiff_vibrations_per_cm": [3474], "bonded_neighbours_Å": {"N119": "H125 1.02, In10 2.25, In7 2.26, In6 2.26", "H125": "N119 1.02"}, "bader_charges_e": {"N119": -1.35, "H125": 0.35}, "gap_eV": {"r²SCAN+rVV10": 1.17, "HSE06-D3(BJ)": 1.77}, "band_edges_from_the_vacuum_eV": {"r²SCAN+rVV10": {"highest_filled": -5.23, "lowest_empty": -4.07}, "HSE06-D3(BJ)": {"highest_filled": -5.61, "lowest_empty": -3.83}}, "dipole_e_Å": 1.78}, {"state": "the arriving gas", "is": "a molecule of NH₂", "stiff_vibrations_per_cm": [1535, 3362, 3455], "bonded_neighbours_Å": {"N127": "H128 1.03, H129 1.03"}, "bader_charges_e": {"N127": -0.67}, "moments_muB": {"molecule": 1.0, "N127": 0.9}, "homo_lumo_gap_eV": {"r²SCAN+rVV10": 3.94, "HSE06-D3(BJ)": 5.17}}, {"state": "the path's start", "is": "a minimum", "energy_eV": -1.4, "lengths_Å": {"N127–H125": 3.91, "N119–H125": 1.02}, "stiff_vibrations_per_cm": [1533, 3409, 3488, 3504], "bonded_neighbours_Å": {"N119": "H125 1.02, In10 2.20, In6 2.24, In7 2.25", "H125": "N119 1.02", "N127": "H128 1.02, H129 1.02, In10 2.22, In2 2.39"}, "bader_charges_e": {"N119": -1.39, "H125": 0.35, "N127": -1.23, "sum over the atoms from the gas": -0.52}, "moments_muB": {"cell": 1.0, "N24": 0.75}, "gap_eV": {"r²SCAN+rVV10": 0.92, "HSE06-D3(BJ)": 1.72}, "dipole_e_Å": 1.92, "other_bonds_since_the_reactants": "In2–N127 and In10–N127 formed, and In10–N24 parted"}, {"state": "intermediate 1", "is": "a minimum", "energy_eV": -1.4, "lengths_Å": {"N127–H125": 2.86, "N119–H125": 1.02}, "other_bonds_since_the_reactants": "In10–N127 formed, and In10–N119 parted"}, {"state": "the saddle", "is": "a saddle", "energy_eV": -0.89, "lengths_Å": {"N127–H125": 1.2, "N119–H125": 1.4}, "angles_deg": {"N119–H125–N127": 156}, "imaginary_wavenumber_per_cm": 756, "stiff_vibrations_per_cm": [1392, 1559, 1582, 3470, 3569], "bonded_neighbours_Å": {"N119": "In7 2.22, In6 2.22", "H125": "N127 1.20", "N127": "H128 1.01, H129 1.01, H125 1.20, In10 2.20"}, "bader_charges_e": {"N119": -1.03, "H125": 0.5, "N127": -1.22}, "moments_muB": {"cell": 1.0, "N119": 0.86}, "gap_eV": {"r²SCAN+rVV10": 0.91, "HSE06-D3(BJ)": 1.59}, "dipole_e_Å": 1.8, "other_bonds_since_the_reactants": "In10–N127 formed, and In10–N119 parted"}, {"state": "the path's end", "is": "a minimum", "energy_eV": -0.91, "lengths_Å": {"N127–H125": 1.09, "N119–H125": 1.64}, "stiff_vibrations_per_cm": [1560, 1638, 2267, 3479, 3572], "bonded_neighbours_Å": {"N119": "In7 2.22, In6 2.22", "H125": "N127 1.09", "N127": "H128 1.01, H129 1.01, H125 1.09, In10 2.25"}, "bader_charges_e": {"N119": -1.02, "H125": 0.5, "N127": -1.21}, "moments_muB": {"cell": 1.0, "N119": 0.89}, "gap_eV": {"r²SCAN+rVV10": 0.74, "HSE06-D3(BJ)": 1.39}, "dipole_e_Å": 1.84, "other_bonds_since_the_reactants": "In10–N127 formed, and In10–N119 parted"}, {"state": "the surface after the step", "is": "a minimum", "bonded_neighbours_Å": {"N119": "In10 2.24, In6 2.24, In7 2.24"}, "bader_charges_e": {"N119": -1.04}, "moments_muB": {"cell": 1.0, "N119": 0.83}, "gap_eV": {"r²SCAN+rVV10": 1.13, "HSE06-D3(BJ)": 1.73}, "band_edges_from_the_vacuum_eV": {"r²SCAN+rVV10": {"highest_filled": -5.45, "lowest_empty": -4.32}, "HSE06-D3(BJ)": {"highest_filled": -5.81, "lowest_empty": -4.08}}, "dipole_e_Å": 1.62}, {"state": "the leaving gas", "is": "a molecule of NH₃", "lengths_Å": {"N127–H125": 1.01}, "stiff_vibrations_per_cm": [1669, 1671, 3473, 3591, 3592], "bonded_neighbours_Å": {"H125": "N127 1.01", "N127": "H129 1.01, H128 1.01, H125 1.01"}, "bader_charges_e": {"H125": 0.35, "N127": -1.05}, "homo_lumo_gap_eV": {"r²SCAN+rVV10": 6.23, "HSE06-D3(BJ)": 6.76}}]}, "structures": {"about": "Positions in Å of the reacting groups and the atoms that hold them, with the vacuum along +z. The slab is periodic in its plane, so two bonded atoms may be printed a cell apart. The minima and saddles are r²SCAN+rVV10's.", "the path's start": "In2 3.94 10.67 17.48; In6 3.95 3.64 17.31; In7 1.10 5.22 17.30; In10 3.81 6.84 17.64; N119 2.90 5.11 18.65; H125 2.84 5.02 19.66; N127 3.89 8.70 18.84; H128 4.74 8.71 19.40; H129 3.13 8.65 19.51", "the saddle": "In2 4.01 10.79 17.26; In6 3.93 3.61 17.35; In7 1.16 5.21 17.35; In10 4.11 7.13 17.24; N119 2.76 4.78 18.83; H125 3.40 5.89 19.42; N127 3.99 6.93 19.43; H128 4.88 6.82 19.92; H129 3.45 7.64 19.91", "the path's end": "In2 4.01 10.80 17.26; In6 3.92 3.61 17.36; In7 1.17 5.20 17.36; In10 4.11 7.12 17.21; N119 2.76 4.79 18.85; H125 3.50 6.07 19.53; N127 4.05 7.01 19.46; H128 4.95 6.92 19.91; H129 3.51 7.75 19.91"}, "notes_on_the_results": {"doubts": ["In the path's start the surface's own atoms have moments of 1.0 μB in all, where they had almost none. So an electron has already passed, or a bond has opened, and any value that counts from that state isn't from the unreacted gas."]}, "run_times": ["relaxations with the learned potential PET-MAD and D3(BJ) (126 atoms): 28 s on 8 vCPUs (Intel Xeon).", "search for the step's paths with the learned potential PET-MAD and D3(BJ) (129 atoms): 2,809 s on 16 vCPUs (AMD EPYC).", "r²SCAN+rVV10 relaxation in our DFT code, with the learned potential PET-MAD choosing the steps, 3 runs (125 to 129 atoms): 95 to 1,057 s each on 16 vCPUs (AMD EPYC).", "r²SCAN+rVV10 single point in our DFT code, with a search for lower electronic states, 7 runs (125 to 129 atoms): 188 to 872 s each on 16 vCPUs (AMD EPYC, Intel Xeon, Intel Xeon 6975P-C, Intel Xeon Platinum 8488C).", "r²SCAN+rVV10 relaxation of a molecule in our DFT code, with the learned potential PET-MAD choosing the steps, 2 runs (3 to 4 atoms): 26 to 43 s each on 8 vCPUs (AMD EPYC, Intel Xeon).", "r²SCAN+rVV10 single point of a molecule in our DFT code, with a search for lower electronic states, 2 runs (3 to 4 atoms): 17 to 24 s each on 8 vCPUs (AMD EPYC, AMD EPYC 9755).", "r²SCAN+rVV10 search for saddles and their ends in our DFT code, with the learned potential PET-MAD choosing the steps (129 atoms): 7,224 s on 16 vCPUs (AMD EPYC).", "rev-vdW-DF2 single point of a molecule in our DFT code, with a search for lower electronic states, 2 runs (3 to 4 atoms): 13 to 33 s each on 8 vCPUs (AMD EPYC, AMD EPYC 9755).", "RPBE single point of a molecule in our DFT code, with a search for lower electronic states, 2 runs (3 to 4 atoms): 8 to 20 s each on 8 vCPUs (AMD EPYC, AMD EPYC 9755).", "HSE06-D3(BJ) single point of a molecule in our DFT code, with a search for lower electronic states, 2 runs (3 to 4 atoms): 14 to 22 s each on 8 vCPUs (AMD EPYC, AMD EPYC 9755).", "rev-vdW-DF2 single point in our DFT code, with a search for lower electronic states (126 atoms): 379 s on 16 vCPUs (Intel Xeon).", "RPBE single point in our DFT code, with a search for lower electronic states (126 atoms): 162 s on 16 vCPUs (AMD EPYC).", "HSE06-D3(BJ) single point in our DFT code, with a search for lower electronic states (126 atoms): 1,490 s on 16 vCPUs (AMD EPYC).", "rev-vdW-DF2 single points on 4 structures in our DFT code, with a search for lower electronic states (129 atoms): 799 s on 16 vCPUs (AMD EPYC).", "RPBE single points on 4 structures in our DFT code, with a search for lower electronic states (129 atoms): 1,257 s on 16 vCPUs (Intel Xeon).", "HSE06-D3(BJ) single points on 4 structures in our DFT code, with a search for lower electronic states (129 atoms): 137 s on one H100.", "r²SCAN+rVV10 force constants by finite differences in our DFT code, 5 runs (125 to 129 atoms): 1,414 to 4,998 s each on 16 vCPUs (Intel Xeon).", "r²SCAN+rVV10 force constants by finite differences in our DFT code, 2 runs (3 to 4 atoms): 51 to 131 s each on 8 vCPUs (AMD EPYC)."]}